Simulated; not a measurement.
{"formula": "Y4InC2S", "space_group": "P-6m2", "property": "Bader charges", "method": {"name": "r²SCAN, with Bader's analysis of the density", "program": "our DFT code", "known_error": "In our tests on over 100 crystals, our DFT code's and VASP's mean charges of an element differed by 0.01 e in the median, and by about 0.3 e at most, in perchlorates, where our DFT code's match a calculation with all the electrons."}, "notes": ["Sites are numbered by element in the order of the structure's list, and are given only where an element's atoms differ by 0.05 e or more.", "A Bader charge is not an oxidation state: in a salt it's usually smaller, and in an alloy it also counts how the atoms share the space.", "Our own script averages the atoms' charges, and gives any maximum of the density on a bond between two like atoms of a non-metal or metalloid to those atoms.", "Electrons between the atoms, as in an electride, count as an atom's unless the density has a maximum there."], "values": {"mean_charges_e": {"Y": 1.8, "In": -1.11, "C": -2.31, "S": -1.46}, "charges_of_unlike_sites_e": {"Y1": 1.87, "Y2": 1.73}, "mean_basin_volumes_Å3": {"Y": 15.3, "In": 40.1, "C": 20.8, "S": 26.6}}, "structure": {"cell": {"a": 3.666, "c": 14.577}, "sites": [["Y", "2g", 0, 0, 0.3703], ["Y", "2h", "1/3", "2/3", 0.1857], ["In", "1a", 0, 0, 0], ["C", "2i", "2/3", "1/3", 0.2773], ["S", "1d", "1/3", "2/3", 0.5]], "relaxed_in": "r²SCAN", "starting_structure": "a calculated one from the Open Quantum Materials Database"}, "ground_state": {"method": "r²SCAN", "program": "our DFT code", "energy_above_hull_meV_per_atom": 65, "magnetic_order": "none"}, "run_times": {"this_property": ["Our DFT code, r²SCAN single point with Bader charges (8 atoms, 784 k-points): 19 s on 4 vCPUs (AMD EPYC)."]}}